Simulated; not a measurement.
{"formula": "Ca3IrGa2", "space_group": "Pnma", "property": "Mössbauer parameters", "of": {"nucleus": "193Ir"}, "method": {"name": "r²SCAN", "program": "dft", "known_error": "These runs use's own PAW data, which differ from the ground state's."}, "notes": ["Spin–orbit coupling is left out, which can move the gradients at and beside Ir. In our tests it moved some heavy elements' by next to nothing, and Bi's in Bi₂Se₃ by over half."], "values": {"sites": {"Ir": {"isomer_shift_mm_per_s": 1.35, "quadrupole_splitting_mm_per_s": 2.21, "Vzz_1e21_V_per_m2": 13.9, "asymmetry": 0.41, "Vzz_axis": "at 89° to its shortest bond (to Ga)"}}}, "structure": {"cell": {"a": 11.926, "b": 4.213, "c": 12.332}, "sites": [["Ca", "4c", 0.0605, 0.25, 0.1193], ["Ca", "4c", 0.215, 0.25, 0.7898], ["Ca", "4c", 0.3872, 0.25, 0.0465], ["Ir", "4c", 0.1234, 0.25, 0.3613], ["Ga", "4c", 0.2948, 0.25, 0.4809], ["Ga", "4c", 0.4701, 0.25, 0.8086]], "relaxed_in": "r²SCAN", "starting_structure": "a calculated one from the Alexandria database"}, "ground_state": {"method": "r²SCAN", "program": "dft", "energy_above_hull_meV_per_atom": 32, "magnetic_order": "none"}, "notes_on_the_results": {"notes": ["The parameters are for atoms at rest. Velocities are for the γ ray of 73 keV. The splitting has the sign of eQVzz, for the ground level's tabulated quadrupole moment Q of +751 mb (Stone, IAEA, INDC(NDS)-0833, 2021).", "At Ir, a coarser mesh of k-points changes the quadrupole splitting by 0.12 mm/s.", "By Löwdin's projections in the DFT code, Ir's d orbitals hold 8.21 electrons, and dxy + dx²−y² − (dxz + dyz)/2 − dz² is −0.19, with z along the axis of Vzz. These counts move charge from anions to cations, so they compare only between sites with like neighbours, and to about 0.03 electron. A positive imbalance makes Vzz more positive, but uneven p orbitals, which aren't counted, often outweigh it.", "The isomer shift is against Ir metal, from the density at the nucleus by a straight line that is fitted to the measured shifts of 7 sites. So few sites make the known error itself unsure, and five of them are complex ions, which we calculated in salts of our own choice."]}, "run_times": {"this_property": ["r²SCAN single point with electric field gradients (24 atoms, 320 k-points): 1.7 min on 16 vCPUs (Intel Xeon).", "r²SCAN single point with electric field gradients on a coarser k-mesh as a check (24 atoms, 144 k-points): 83 s on 4 vCPUs (Intel Xeon).", "r²SCAN single point (24 atoms, 144 k-points): 56 s on 16 vCPUs (Intel Xeon).", "Together these used 47 vCPU-minutes."]}}